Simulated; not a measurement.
{"formula": "Ni4Pt5Ag", "space_group": "P4/mmm", "property": "plasma frequency and Fermi velocity", "method": {"name": "r²SCAN", "program": "The DFT code and BoltzTraP2 26.3.1", "known_error": "In our tests on 28 metals, its plasma frequencies missed the measured ones by 13% in the median and were mostly too high, most of all in the magnets Fe and FeSn, at 1.7 and 2.6 times the measured."}, "notes": ["BoltzTraP2 interpolated the bands from 180 irreducible k-points. The sums over the Fermi surface are at 300 K, without spin–orbit coupling. The plasma frequency is Drude's, unscreened. All electrons are taken to have one mean free path λ, which isn't calculated. Correlations that make electrons heavier are left out.", "These are the figures of the magnetic order that is given, and can change much with that order.", "The remaining notes are on the crystal's structure and ground state.", "r²SCAN can give a metal moments that are too large, or that the real one lacks, and can choose the wrong order."], "caution": "The crystal's structure or ground state is in some doubt; see the notes after the results.", "values": {"plasma_frequency_eV": 5.98, "rms_fermi_velocity_1e5_m_per_s": 4.73, "resistivity_times_mean_free_path_1e-16_ohm_m2": 8.34, "lowest_plasma_frequency_eV": 4.48, "highest_plasma_frequency_eV": 6.6, "resistivity_times_mean_free_path_along_best_axis_1e-16_ohm_m2": 6.65, "resistivity_times_mean_free_path_along_worst_axis_1e-16_ohm_m2": 17.0, "spin_polarisation_of_current_percent": 46}, "structure": {"cell": {"a": 2.73, "c": 18.435}, "sites": [["Ni", "2g", 0, 0, 0.0957], ["Ni", "2g", 0, 0, 0.2884], ["Pt", "1c", 0.5, 0.5, 0], ["Pt", "2h", 0.5, 0.5, 0.1921], ["Pt", "2h", 0.5, 0.5, 0.382], ["Ag", "1b", 0, 0, 0.5]], "relaxed_in": "r²SCAN", "starting_structure": "a calculated one from the Alexandria database"}, "ground_state": {"method": "r²SCAN", "program": "dft", "energy_above_hull_meV_per_atom": 16, "magnetic_order": "ferromagnetic", "kind_of_order_is_decided_in_this_method": false}, "notes_on_the_results": {"notes": ["The plasma frequency is 6.60 eV in the ab plane and 4.48 along c, with a root mean square of 5.98.", "The resistivity times λ is 6.65 × 10⁻¹⁶ Ω m² in the ab plane and 17.0 along c, with a harmonic mean of 8.34.", "The mean plasma frequency is 5.10 eV for the majority spin and 3.11 eV for the minority spin, which add in squares. In these sums the two spins have 0.18 and 0.65 states per eV and atom, with root-mean-square velocities of 8.61 and 2.79 × 10⁵ m/s. With one relaxation time, the current's spin polarisation is 46%, in favour of the majority spin.", "The remaining notes are on the crystal's structure and ground state.", "The magnetic order is undecided, since the lowest states are too close to rank with confidence."]}, "run_times": {"this_property": ["r²SCAN single point with band energies, 3 runs (10 atoms, 676 k-points, spin-polarised): from 26 s (bands at 77 k-points) to 58 s (bands at 320 k-points) on 16 vCPUs (Intel Xeon), summing to 2.0 min.", "BoltzTraP2, band interpolation and Boltzmann transport, 2 runs (10 atoms, 35 bands): 34 s (180 irreducible k-points) and 43 s (77 irreducible k-points) on 4 vCPUs (AMD EPYC).", "Together these used 38 vCPU-minutes."]}}